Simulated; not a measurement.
{"title": "Diffusion of Cd through orthorhombic MoN, by Mo vacancies", "series": ["Cd in conducting nitrides, on a metal's site", "Guests in orthorhombic MoN, on the Mo site"], "method": "Plane-wave PAW DFT in our DFT code, in a neutral periodic cell of the ideal crystal, of fixed size, at 0 K, with no zero-point energy or spin–orbit coupling. The learned potential PET-OMat-S 1.0 proposed starting structures, and gives none of the values. r²SCAN relaxed them with quicker settings: a 2×2×2 k-mesh, a smearing of 0.2 eV, coarser grids, larger cores for a host's late metals, and plane waves that fade out around 390 eV. r²SCAN's energies are single points at those structures, on a 7×7×6 mesh (interpolated from a coarser one) with that cutoff at 510 eV and a search for lower electronic and magnetic states, and are extrapolated from a smearing of 0.1 eV to none. PBEsol, RPBE and optB86b-vdW gave single points on the coarse mesh, with spin only where r²SCAN has moments and with those structures stretched to each one's own lattice, and take r²SCAN's correction for the mesh.", "search": "The potential found 19 forms and tried 93 paths between them. r²SCAN then made 16 relaxations, screened the saddles that could matter by single points, and made 10 climbing-image elastic bands, from bent starts. No saddle's vibrations were calculated. The search allows one vacancy, within 4.8 Å of the guest, and at most one host atom on a wrong site, so it leaves out clusters of vacancies. This is diffusion through the perfect lattice, while in a real film grain boundaries are often much faster.", "definitions": "The migration barrier is the highest saddle of the lowest path found on which the guest can travel without end, over the defect's lowest form. The pair has to travel as a whole, so the vacancy must also get round the guest, or leave it and come back. A binding energy is positive where the two attract. The activation energies are the highest saddle over the lone guest on its site, with and without the cost of making the vacancy, and hold at low temperature while few guests are paired. But where a vacancy costs less than the binding energy, most guests on these sites are paired in equilibrium, so the one with equilibrium vacancies counts from the pair, and equals the migration barrier. Clusters aren't allowed for. A guest that prefers another sort of site has to pay that difference too. A removed host atom goes to a reservoir at either of two limits. Each is where the host meets that pure element (body-centred cubic Mo; N₂ gas) or, if that comes first, where the other element's vacancies cost nothing. Each method has its own limits, which are named as in r²SCAN. These are outer bounds, which ignore antisites, the host's other compounds and any that the guest would form. A relaxation volume is by how much the defect would swell the crystal at a fixed shape (which the bulk modulus also assumes), and directions are on the conventional cell's three axes.", "known_errors": "Against measurements, the main method's activation energies with equilibrium vacancies, taken at a pure element's chemical potential or midway between the two and not at these records' narrower limits, were 51% off on average (2.25 eV, and at worst 101% too high, for Mo in MoSi₂) for 10 cases in TiC, ZrC, NbC, NiAl, MoSi₂, TiSi₂, CoSi₂ and TiN, and 9 were too high. That misses our mark for the values. The other functionals erred alike. The cell's size and the search's limits explain a part. The rest, which wasn't tested, is probably that real samples are off stoichiometry, and diffuse by clusters of defects or along boundaries. So diffusion in a real film may be many decades faster. The barrier wasn't checked apart from the other terms. In tests, a final mesh 1.6 times as dense moved 9 barriers by 0.01 eV on average (0.4% of their size, and 0.03 eV at most), and 21 vacancies' formation energies by 0.03 eV on average (1.4% of their size, and 0.13 eV at most). Cells of twice the size moved 14 barriers by 0.09 eV on average (3.0% of their size, and 0.39 eV at most), and 12 vacancies' formation energies by 0.07 eV on average (2.3% of their size, and 0.29 eV at most). VASP in our DFT code's place moved 7 barriers by 0.01 eV on average (0.3% of their size, and 0.02 eV at most), and 4 vacancies' formation energies by 0.01 eV on average (0.3% of their size, and 0.02 eV at most). The search can miss a lower path or form. Of 53 routes that a test searched again, twice as hard and with other potentials, 4 ended with a saddle or a resting form over 0.1 eV lower, and 2 with one that much higher, by up to 23% of the barrier. Binding energies are less sure in proportion. The denser mesh moved 7 of them by 0.03 eV on average (9% of their size, and 0.06 eV at most), and the larger cells moved 10 by 0.04 eV (10%, and 0.14 eV at most).", "doubts": ["Some of these results are doubtful; see the notes after them."], "host": {"name": "orthorhombic MoN", "structure": "MnP type, a distortion of the NiAs stacking, as a model of the hexagonal δ phase, which is unstable at 0 K in r²SCAN", "space_group": "Pnma (62)", "r²SCAN lattice constants, Å": [5.619, 2.854, 5.016], "r²SCAN bulk modulus, GPa": 355, "supercell": "96 sites, at least 10.24 Å from their images", "formation energy, eV per atom": {"r²SCAN": -0.51, "PBEsol": -0.61, "RPBE": -0.22, "optB86b-vdW": -0.59}, "r²SCAN mean Bader charges, e": {"Mo": 1.48, "N": -1.48}, "r²SCAN chemical potentials, in eV from the pure elements'": {"Mo-rich": {"Mo": 0.0, "N": -1.03}, "N-rich": {"Mo": -1.03, "N": 0.0}}}, "values": {"migration barrier, eV": {"r²SCAN": 3.15, "PBEsol": 3.44, "RPBE": 3.09, "optB86b-vdW": 3.29}, "vacancy's formation energy, eV": {"against pure Mo": {"r²SCAN": 1.04, "PBEsol": 1.07, "RPBE": 0.53, "optB86b-vdW": 1.07}, "Mo-rich": {"r²SCAN": 1.04, "PBEsol": 1.07, "RPBE": 0.53, "optB86b-vdW": 1.07}, "N-rich": {"r²SCAN": 0.01, "PBEsol": 0.0, "RPBE": 0.09, "optB86b-vdW": 0.0}}, "activation energy with equilibrium vacancies, eV": {"Mo-rich": {"r²SCAN": 3.36, "PBEsol": 3.85, "RPBE": 3.09, "optB86b-vdW": 3.68}, "N-rich": {"r²SCAN": 3.15, "PBEsol": 3.44, "RPBE": 3.09, "optB86b-vdW": 3.29}}, "binding energy of the lowest pair, eV": {"r²SCAN": 0.83, "PBEsol": 0.66, "RPBE": 0.77, "optB86b-vdW": 0.68}, "activation energy at a fixed concentration of vacancies, eV": {"r²SCAN": 2.32, "PBEsol": 2.78, "RPBE": 2.32, "optB86b-vdW": 2.61}, "r²SCAN binding energy of a pair 4.01 Å apart, partly with the quicker settings, eV": 0.04, "the path's highest hop that moves the guest": {"in which": "the guest moves 1.97 Å", "its top over the lowest pair, eV": {"r²SCAN": 0.33, "PBEsol": 0.4, "RPBE": 0.3, "optB86b-vdW": 0.36}}, "directions": "That barrier is for travel along [0 1 0] or any equivalent. A vacancy that goes further than 4.8 Å from the guest wasn't tried, and might open more directions at that barrier.", "migration barrier within the (1 0 0) plane or any equivalent (an upper bound), eV": {"r²SCAN": 3.44, "PBEsol": 3.58, "RPBE": 3.19, "optB86b-vdW": 3.41}, "migration barrier in all three dimensions (an upper bound), eV": {"r²SCAN": 3.68, "PBEsol": 3.85, "RPBE": 3.52, "optB86b-vdW": 3.72}, "agreement": "r²SCAN, PBEsol, RPBE and optB86b-vdW put the migration barrier from 3.09 to 3.44 eV, a spread of 11% of r²SCAN's value."}, "rates": {"about": "Each is log₁₀ of a rate in s⁻¹, as ν exp(−E/kT) with that functional's energy. ν is 7.1 THz, the frequency in a sine-shaped well of the limiting hop's r²SCAN height, length and mass. That leaves out the entropy and the number of equivalent hops, which can add two or more decades, and an error of 0.1 eV is 0.75 decades at 400 °C.", "one pair's passages over the highest saddle": {"100 °C": {"r²SCAN": -29.7, "PBEsol": -33.6, "RPBE": -28.9, "optB86b-vdW": -31.6}, "400 °C": {"r²SCAN": -10.7, "PBEsol": -12.9, "RPBE": -10.3, "optB86b-vdW": -11.8}, "800 °C": {"r²SCAN": -1.9, "PBEsol": -3.3, "RPBE": -1.7, "optB86b-vdW": -2.6}}}, "the lowest form, in r²SCAN": {"form": "The guest is on a site of Mo, 0.34 Å from its centre. Empty site: Mo (2.3 Å from the guest).", "guest's nearest atoms' distances, Å": {"N": [2.17, 2.19, 2.28, 2.31, 2.49, 2.57], "Mo": [2.78]}, "guest's Bader charge, e": 1.1, "guest's Bader volume, Å³": 12.6, "guest's moment, μB": 0.0, "relaxation volume, Å³": 0.7, "atoms around the guest (x y z from it, Å)": "N -1.65 -1.34 0.43; N 1.70 0.30 1.35; N 1.38 -1.28 -1.29; N -1.50 1.68 0.51; N 1.37 1.67 -1.26; N -1.37 0.23 -2.16; Mo 0.03 1.79 2.12; Mo 0.01 -2.82 -0.33; Mo 2.78 0.21 -0.56; Mo -2.79 0.26 -0.56; Mo 0.01 3.13 -0.26; N 1.47 -2.61 1.22; N -1.30 0.26 2.95; Mo 0.03 -1.26 -3.04; Mo 0.04 1.69 -3.06"}, "the highest saddle, in r²SCAN": {"on a hop in which": "an atom of Mo moves 1.77 Å", "that atom's nearest atoms' distances, Å": {"N": [1.93, 1.96, 1.98, 2.41], "Mo": [2.5]}, "guest's nearest atoms' distances, Å": {"N": [2.23, 2.28, 2.29, 2.32, 2.35, 2.41], "Mo": [2.77, 2.81, 2.88]}, "guest's Bader charge, e": 1.06, "guest's Bader volume, Å³": 12.4, "guest's moment, μB": 0.02, "relaxation volume, Å³": 4.4, "atoms around the guest (x y z from it, Å)": "N -1.53 -1.49 0.64; N -1.58 1.53 0.60; N 1.42 -1.43 -1.08; N 1.39 1.48 -1.11; N 1.87 0.04 1.43; N -1.39 0.02 -1.97; Mo 0.49 0.57 2.67; Mo -2.78 -0.02 -0.37; Mo 2.85 0.07 -0.41; Mo 0.03 -2.95 -0.07; Mo 0.04 3.00 -0.09; Mo 0.04 1.41 -2.87; Mo 0.05 -1.36 -2.89; N -1.33 -0.01 3.14; N 1.43 2.79 1.46; N 1.50 -2.80 1.41"}, "path": {"about": "Energies here are r²SCAN's with the quicker settings, over form A, which is the lowest with the final ones. These hops can be repeated without end, and each round advances the guest by 1.43 Å along [0 1 0] on average.", "forms": {"A": {"energy, eV": 0.0, "form": "The guest is on a site of Mo, 0.34 Å from its centre. Empty site: Mo (2.3 Å from the guest)."}, "B": {"energy, eV": 2.67, "form": "The guest is on a site of Mo, 0.17 Å from its centre. Empty or shared sites: Mo (2.5 Å from the guest), Mo (2.5 Å from the guest). An atom of Mo (2.8 Å from the guest) lies off the sites, 1.93 Å from an atom of N."}}, "hops": [{"from": "A", "to": "B", "in which": "an atom of Mo moves 1.77 Å", "top, eV": 3.17}, {"from": "B", "to": "A", "in which": "an atom of Mo moves 1.77 Å", "top, eV": 3.17}, {"from": "A", "to": "A", "in which": "the guest moves 1.97 Å", "top, eV": 0.35}]}, "notes_on_the_results": {"doubts": ["With the quicker settings the perfect supercell distorts by itself, and gains 0.07 eV. Its defects may distort it differently, so their energies are uncertain by about that much.", "The final run for the highest saddle fell 0.07 eV into another electronic or magnetic state, and the atoms weren't relaxed again.", "The final run for another saddle fell 0.17 eV into another electronic or magnetic state, and the atoms weren't relaxed again."]}, "run_times": ["r²SCAN relaxation of the perfect supercell, in our DFT code (96 atoms): 48 s on 16 vCPUs (AMD EPYC).", "r²SCAN single points at the full cutoff, on the fine mesh with a search for lower electronic states, and on the coarse mesh, in our DFT code, 2 runs (95 to 96 atoms): 509 to 607 s each on 16 vCPUs (AMD EPYC).", "single points in PBEsol, RPBE, optB86b-vdW, in our DFT code, 2 runs (95 to 96 atoms): 63 to 98 s each on 8 vCPUs (AMD EPYC).", "relaxations of a reference crystal or molecule in each functional, in our DFT code, 8 runs (1 to 8 atoms): 6 to 66 s each on 8 vCPUs (AMD EPYC).", "a search for forms and paths with the learned potential PET-OMat-S 1.0, which only proposes structures (95 atoms): 829 s on 8 vCPUs (AMD EPYC).", "a stretch of the search for the lowest path, which is many r²SCAN relaxations and elastic bands, in our DFT code (95 atoms): 174 s on one H100.", "r²SCAN single points at the full cutoff, on the fine mesh with a search for lower electronic states, and on the coarse mesh, in our DFT code, 9 runs (95 to 96 atoms): 31 to 55 s each on one H100.", "single points in PBEsol, RPBE, optB86b-vdW, in our DFT code, 2 runs (95 to 96 atoms): 9 to 142 s each on one H100.", "a search for single sites' forms with the learned potential PET-OMat-S 1.0, which only proposes structures, 2 runs (95 to 96 atoms): 60 to 493 s each on 4 vCPUs (AMD EPYC).", "r²SCAN relaxations of one site, in our DFT code, 2 runs (95 to 96 atoms): 68 to 90 s each on 8 vCPUs (AMD EPYC, AMD EPYC 9755)."]}